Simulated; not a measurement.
{"material": "amorphous SiO₂/largely crystalline HfO₂ with an oxide layer of 75% Gd and 25% Lu", "family": "dipole layers between amorphous silica and largely crystalline hafnia", "design": {"dopant": "Gd", "codopant": "Lu", "share": 25}, "added_cations_1e14_per_cm2": {"Gd": 5.44, "Lu": 1.81}, "method": "Learned potentials made this structure. NEP89 quenched the two films, and PET-MAD relaxed them, and then, with every mass set to 25 u, melted the middle of the stack at 5000 K, held it at 3200 K for 4.5 ps, cooled it to 1400 K in 9 ps and then to 100 K, and relaxed it. r²SCAN in VASP at 420 eV (PAW, Γ point, dipole correction) then relaxed it for up to 12 steps, towards 0.12 eV/Å. Atoms tagged 0 stayed where the potentials put them, and those tagged 2 moved as one body. A threshold shift is the vacuum step of a blank, which is the same stack with a layer of HfO₂, less this stack's. The learned potential is poor for open 4f shells, so it melted Y in place of Gd, and only the DFT relaxation tells the two apart. There Gd is trivalent, with its 4f electrons held in the core, so their levels are left out of the gap. Our DFT code has no PAW file of Eu, Gd or Yb with 4f in the core, so VASP calculated these cells. The undoped ones are our DFT code's.", "check_against_measurements": "This method missed its check: for six elements, differences between mean shifts were 0.32 V off, where 0.25 was allowed and predicting no change gives 0.44. That supports a large change's direction, and not its size. The other quantities are unchecked. Measured with Gd alone, in other stacks: about −0.35 V from a cap of unknown dose, though +0.11 V without the gate's silicon overlayer (Caraveo-Frescas et al., Applied Physics Letters, 2012). No measured shift was compared for Lu.", "limits": "There is no silicon channel, gate metal or fixed charge, and the layer was put at the interface by hand. The potentials have no explicit long-range electrostatics. PET-MAD's energies favour large dipoles more than r²SCAN's do, so it probably exaggerates differences between layers. The slab's free faces can set its gap. The melt's height is fixed by an assumed volume for each oxide, which the added thickness mostly repeats.", "note": "This is one small glass. Its step scatters from glass to glass by 0.6 to 1.2 V, depending on the layer, so only the mean of many is a prediction. A state's shares are of its weight inside VASP's PAW spheres, and another division would give other shares.", "zero_of_the_shifts": "The blank only adds HfO₂ to HfO₂, which should shift nothing, yet its vacuum step lies 0.26 ± 0.05 V from that of the stack with no layer, for an unknown cause. So the zero of these shifts is unsure by about that much, and those from the blank were mostly more negative than the measured ones.", "threshold_shift_of_all_cells_V": {"mean": -0.464, "standard_error": 0.085, "cells": 128, "mean_from_the_stack_with_no_layer": -0.2}, "r2SCAN": {"vacuum_step_hafnia_less_silica_eV": -1.022, "slab_gap_eV": 4.586, "highest_filled_state_shares": {"O": 0.91, "Si": 0.0, "Hf": 0.03, "Gd": 0.06, "Lu": 0.0}, "lowest_empty_state_shares": {"O": 0.22, "Si": 0.04, "Hf": 0.42, "Gd": 0.28, "Lu": 0.04}, "threshold_shift_V": -0.317, "largest_force_left_eV_per_angstrom": 0.184, "dopants": {"Gd": {"effective_coordination_number": 5.69, "oxygen_bond_angstrom": 2.308, "share_of_its_oxygens_on_Si": 0.48, "share_of_its_oxygens_on_Hf": 0.59}, "Lu": {"effective_coordination_number": 4.43, "oxygen_bond_angstrom": 2.17, "share_of_its_oxygens_on_Si": 0.67, "share_of_its_oxygens_on_Hf": 0.22}}, "Si_O_Si_bridges": 41, "oxygens_on_one_Si": 14, "O_O_bonds": 0}, "structure_from_the_learned_potentials": {"cell_angstrom": [10.5, 10.5, 29.0], "elements": "O Si O O O O Si O O O Si O O O Si O O Si O Si O Si O O O Si O Si Si O Si Si O O O O Si O O O O O Si O O O O O Si Si Si Si O O O O O O O O Si O O Si Si Si O O Si O Si O Hf O O O Hf Hf Hf O O O Hf Hf O O O Hf Hf O O Hf O O O O Hf O O Hf Hf Hf O O O O O O Hf O Hf O O O O O Hf O Hf Hf O Hf O Hf O O O O O O Hf O Hf O O O O O Hf Hf O O O O O O O O O Gd O Gd Gd O O O O Lu Gd O Lu O Gd Gd", "tags": "10101111011001011011101010001011110111000010000100101010010000010110110022222221112212211212111112211222112221112121212121212121221122121211121111111111111111111111", "positions_angstrom": [[4.017, 0.433, 13.907], [9.276, 6.598, 8.72], [1.724, 7.542, 13.919], [2.996, 5.014, 5.003], [6.976, 2.745, 10.787], [6.008, 7.258, 11.183], [8.098, 3.784, 11.322], [8.126, 8.129, 12.137], [1.563, 6.036, 6.734], [8.602, 6.48, 10.161], [1.72, 1.363, 11.96], [9.256, 2.443, 7.287], [2.486, 1.594, 8.727], [5.895, 10.251, 15.806], [8.118, 1.306, 7.176], [7.334, 0.084, 11.038], [4.863, 2.92, 14.187], [5.619, 5.34, 8.274], [2.736, 0.352, 11.07], [3.524, 0.655, 9.663], [2.5, 2.168, 15.325], [3.418, 9.474, 7.257], [7.959, 4.584, 14.7], [8.483, 7.932, 8.201], [4.246, 8.54, 14.552], [4.455, 5.193, 5.706], [5.246, 6.572, 5.343], [1.819, 4.564, 6.07], [6.833, 0.963, 16.423], [4.248, 5.209, 7.364], [5.177, 9.858, 14.401], [0.443, 3.591, 10.221], [8.781, 3.255, 12.671], [9.31, 3.858, 10.267], [0.328, 7.123, 8.666], [3.329, 7.183, 11.456], [7.688, 9.724, 12.426], [1.28, 4.664, 11.044], [0.644, 3.569, 8.574], [4.739, 2.2, 7.42], [10.146, 8.079, 6.292], [4.772, 8.794, 6.681], [7.564, 6.822, 11.342], [6.522, 4.073, 7.755], [7.016, 1.912, 6.142], [3.622, 9.763, 8.86], [6.17, 6.789, 7.802], [5.042, 1.135, 10.035], [5.922, 2.996, 6.664], [5.887, 7.631, 6.428], [6.689, 1.275, 10.104], [8.675, 8.676, 6.776], [2.69, 2.43, 12.728], [8.685, 10.321, 6.825], [0.729, 2.111, 10.937], [0.257, 4.085, 5.967], [2.465, 3.141, 6.591], [4.581, 5.377, 12.596], [2.119, 8.528, 7.11], [7.323, 1.287, 8.591], [10.026, 3.853, 7.421], [3.101, 0.407, 6.524], [5.366, 3.873, 5.404], [4.697, 6.27, 11.224], [0.922, 7.451, 7.173], [3.55, 2.05, 14.101], [7.448, 5.237, 11.886], [9.201, 5.213, 7.821], [9.345, 4.288, 13.81], [5.05, 5.39, 9.825], [3.167, 1.871, 7.272], [7.318, 8.254, 5.938], [9.733, 2.363, 22.468], [8.378, 9.367, 23.928], [3.127, 5.863, 23.938], [8.378, 5.862, 23.93], [9.746, 5.862, 22.461], [7.076, 4.11, 23.567], [9.746, 9.364, 22.459], [1.742, 5.854, 19.764], [9.451, 0.618, 18.417], [6.973, 2.351, 19.918], [1.831, 7.613, 23.568], [7.083, 7.614, 23.559], [4.286, 5.831, 20.27], [8.319, 0.627, 21.978], [5.928, 2.365, 23.996], [0.291, 2.224, 18.76], [8.123, 7.602, 19.798], [3.07, 4.105, 21.987], [1.44, 6.937, 17.016], [1.823, 0.615, 23.575], [9.541, 4.015, 18.528], [1.198, 0.27, 13.037], [9.492, 5.881, 20.264], [4.318, 0.802, 18.346], [5.503, 2.479, 18.539], [0.676, 2.363, 23.997], [5.598, 4.111, 22.183], [1.33, 3.702, 15.966], [2.914, 4.147, 19.805], [4.494, 5.863, 22.465], [0.35, 4.111, 22.185], [5.938, 5.868, 23.988], [9.47, 9.343, 20.248], [9.478, 2.293, 20.382], [3.082, 7.615, 21.983], [5.597, 0.617, 22.183], [4.481, 2.364, 22.474], [1.786, 2.455, 20.129], [2.989, 0.726, 19.844], [6.777, 7.533, 18.18], [5.939, 9.362, 23.989], [6.111, 2.398, 16.557], [5.608, 7.615, 22.171], [4.052, 9.368, 20.265], [7.076, 0.616, 23.566], [10.498, 9.379, 16.163], [4.493, 9.365, 22.467], [0.093, 9.422, 18.251], [3.119, 2.366, 23.956], [2.978, 7.521, 19.873], [8.32, 4.104, 21.979], [8.092, 4.172, 19.922], [0.686, 5.867, 23.992], [1.484, 0.524, 18.515], [3.127, 9.366, 23.939], [4.262, 2.401, 20.328], [0.35, 0.618, 22.184], [3.068, 0.627, 21.988], [5.623, 5.86, 18.366], [10.191, 5.183, 16.387], [1.825, 4.11, 23.574], [8.37, 2.365, 23.947], [9.557, 7.548, 18.239], [0.36, 7.614, 22.175], [10.334, 3.212, 14.549], [8.333, 7.615, 21.974], [8.103, 0.543, 19.89], [0.22, 5.813, 18.374], [6.96, 4.24, 18.112], [0.686, 9.36, 23.99], [4.324, 4.109, 18.347], [0.028, 2.26, 16.741], [1.513, 8.651, 19.395], [8.827, 10.322, 13.346], [10.208, 5.626, 13.505], [6.942, 9.363, 20.057], [4.093, 7.45, 18.118], [10.15, 0.689, 14.838], [6.234, 9.682, 13.213], [2.779, 8.998, 12.798], [0.048, 7.183, 15.333], [8.208, 1.303, 15.708], [6.923, 0.502, 17.997], [1.604, 3.971, 18.016], [6.942, 5.862, 20.049], [5.75, 4.724, 14.35], [8.532, 3.493, 16.554], [2.418, 5.069, 14.889], [2.032, 5.592, 12.776], [5.222, 5.752, 16.167], [5.478, 9.315, 18.46], [3.351, 6.878, 15.924]]}, "structure_after_r2SCAN": {"cell_angstrom": [10.5, 10.5, 29.0], "elements": "O Si O O O O Si O O O Si O O O Si O O Si O Si O Si O O O Si O Si Si O Si Si O O O O Si O O O O O Si O O O O O Si Si Si Si O O O O O O O O Si O O Si Si Si O O Si O Si O Hf O O O Hf Hf Hf O O O Hf Hf O O O Hf Hf O O Hf O O O O Hf O O Hf Hf Hf O O O O O O Hf O Hf O O O O O Hf O Hf Hf O Hf O Hf O O O O O O Hf O Hf O O O O O Hf Hf O O O O O O O O O Gd O Gd Gd O O O O Lu Gd O Lu O Gd Gd", "tags": "10101111011001011011101010001011110111000010000100101010010000010110110022222221112212211212111112211222112221112121212121212121221122121211121111111111111111111111", "positions_angstrom": [[4.094, 0.324, 13.734], [9.276, 6.598, 8.72], [1.78, 7.398, 13.809], [2.996, 5.014, 5.003], [6.94, 2.688, 10.784], [6.002, 7.204, 11.164], [8.086, 3.706, 11.274], [8.171, 8.037, 12.059], [1.563, 6.036, 6.734], [8.557, 6.39, 10.117], [1.702, 1.289, 11.901], [9.256, 2.443, 7.287], [2.486, 1.594, 8.727], [5.956, 10.04, 15.646], [8.118, 1.306, 7.176], [7.369, 0.008, 10.938], [5.001, 2.8, 13.885], [5.619, 5.34, 8.274], [2.718, 0.305, 11.011], [3.531, 0.653, 9.651], [2.71, 2.052, 15.22], [3.418, 9.474, 7.257], [8.108, 4.505, 14.578], [8.483, 7.932, 8.201], [4.296, 8.405, 14.345], [4.455, 5.193, 5.706], [5.246, 6.572, 5.343], [1.819, 4.564, 6.07], [6.89, 0.787, 16.198], [4.248, 5.209, 7.364], [5.222, 9.722, 14.223], [0.413, 3.514, 10.2], [8.82, 3.148, 12.578], [9.28, 3.791, 10.202], [0.328, 7.123, 8.666], [3.298, 7.066, 11.319], [7.755, 9.641, 12.305], [1.28, 4.568, 11.004], [0.644, 3.569, 8.574], [4.739, 2.2, 7.42], [10.146, 8.079, 6.292], [4.772, 8.794, 6.681], [7.55, 6.742, 11.315], [6.522, 4.073, 7.755], [7.016, 1.912, 6.142], [3.622, 9.763, 8.86], [6.17, 6.789, 7.802], [5.045, 1.101, 10.032], [5.922, 2.996, 6.664], [5.887, 7.631, 6.428], [6.685, 1.227, 10.088], [8.675, 8.676, 6.776], [2.699, 2.349, 12.638], [8.685, 10.321, 6.825], [0.678, 2.028, 10.9], [0.257, 4.085, 5.967], [2.465, 3.141, 6.591], [4.598, 5.345, 12.571], [2.119, 8.528, 7.11], [7.323, 1.287, 8.591], [10.026, 3.853, 7.421], [3.101, 0.407, 6.524], [5.366, 3.873, 5.404], [4.697, 6.21, 11.186], [0.922, 7.451, 7.173], [3.672, 1.949, 13.929], [7.431, 5.153, 11.867], [9.201, 5.213, 7.821], [9.471, 4.162, 13.678], [5.079, 5.327, 9.814], [3.167, 1.871, 7.272], [7.318, 8.254, 5.938], [9.867, 2.098, 22.19], [8.512, 9.102, 23.651], [3.261, 5.598, 23.661], [8.511, 5.597, 23.652], [9.88, 5.597, 22.184], [7.21, 3.845, 23.29], [9.879, 9.099, 22.182], [1.89, 5.593, 19.56], [9.563, 0.378, 18.167], [7.104, 2.115, 19.693], [1.965, 7.347, 23.291], [7.216, 7.348, 23.282], [4.428, 5.577, 20.014], [8.453, 0.362, 21.701], [6.062, 2.1, 23.719], [0.421, 1.965, 18.541], [8.243, 7.346, 19.525], [3.203, 3.84, 21.71], [1.568, 6.686, 16.863], [1.957, 0.35, 23.298], [9.666, 3.751, 18.336], [1.231, 0.162, 12.961], [9.624, 5.635, 20.015], [4.414, 0.582, 18.089], [5.618, 2.243, 18.315], [0.809, 2.098, 23.72], [5.732, 3.846, 21.906], [1.446, 3.512, 15.798], [3.047, 3.891, 19.559], [4.627, 5.598, 22.188], [0.484, 3.845, 21.908], [6.072, 5.603, 23.71], [9.606, 9.09, 19.986], [9.614, 2.013, 20.133], [3.216, 7.35, 21.706], [5.731, 0.352, 21.906], [4.615, 2.099, 22.197], [1.935, 2.193, 19.872], [3.125, 0.469, 19.587], [6.926, 7.25, 17.898], [6.073, 9.096, 23.712], [6.134, 2.201, 16.298], [5.742, 7.35, 21.894], [4.189, 9.11, 19.989], [7.21, 0.351, 23.289], [10.584, 9.151, 16.022], [4.627, 9.1, 22.19], [0.207, 9.169, 18.092], [3.253, 2.101, 23.679], [3.117, 7.257, 19.624], [8.454, 3.839, 21.702], [8.198, 3.928, 19.683], [0.82, 5.602, 23.715], [1.585, 0.252, 18.312], [3.261, 9.101, 23.662], [4.401, 2.146, 20.072], [0.483, 0.352, 21.907], [3.202, 0.362, 21.711], [5.738, 5.609, 18.117], [10.322, 4.942, 16.238], [1.958, 3.845, 23.297], [8.504, 2.1, 23.67], [9.68, 7.284, 17.99], [0.494, 7.349, 21.898], [10.465, 3.066, 14.37], [8.467, 7.35, 21.697], [8.222, 0.316, 19.631], [0.357, 5.559, 18.203], [7.054, 3.973, 17.908], [0.819, 9.095, 23.713], [4.442, 3.866, 18.104], [0.165, 2.036, 16.529], [1.641, 8.369, 19.18], [8.922, 10.22, 13.185], [10.313, 5.497, 13.346], [7.099, 9.11, 19.744], [4.226, 7.18, 17.877], [10.268, 0.481, 14.741], [6.308, 9.57, 13.075], [2.785, 8.884, 12.647], [0.077, 6.992, 15.244], [8.273, 1.105, 15.5], [7.015, 0.369, 17.781], [1.715, 3.738, 17.829], [7.078, 5.625, 19.794], [5.915, 4.574, 14.14], [8.629, 3.266, 16.358], [2.463, 4.891, 14.711], [2.061, 5.493, 12.674], [5.355, 5.525, 15.946], [5.606, 9.064, 18.148], [3.456, 6.692, 15.692]]}, "run_times": ["melt and quench of 2 cells with the learned potential PET-MAD, 64 runs (164 atoms): 1,991 to 5,593 s each on 4 vCPUs (AMD EPYC, Intel Xeon).", "r²SCAN relaxation in VASP, 128 runs (164 atoms): 2,190 to 6,919 s each on 16 vCPUs (AMD EPYC, Intel Xeon).", "a step, with no result as it stopped with an error, 8 runs: 3,705 to 4,633 s each on 16 vCPUs (AMD EPYC, Intel Xeon)."]}